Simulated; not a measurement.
{"formula": "Zn3TeSe2", "space_group": "Cc", "property": "point defect", "of": {"defect": "Se on Zn's site", "site": ["Zn", "4a", 0.0264, 0.4066, 0.0202]}, "method": {"name": "HSE06 supercell at one k-point, with the atoms held where r²SCAN+rVV10 left them after a search in PBEsol, and corrected for its size", "program": "VASP 6.6.1, with our DFT code for the band gap and the permittivities, and pydefect 0.10.1 for the correction", "known_error": "This sort of defect wasn't checked systematically, but donors' levels deeper than 0.1 eV were 0.3 eV from measured ones on average, and anion vacancies' 0.5 eV."}, "notes": ["Only the nearest neighbours are listed, so longer bonds may be left out.", "The remaining notes are on the crystal's structure and ground state.", "The gap in r²SCAN+rVV10 is typically 20 to 30% too narrow, by our tests.", "With spin–orbit coupling a gap in r²SCAN+rVV10 is usually too narrow, so it needn't be nearer the real one than the gap without."], "caution": "Some of these results are doubtful; see the notes after them.", "values": {"host_band_gap_eV": 2.27, "stable_charges": [2, 1, 0, -1, -2], "transition_levels": [{"charges": "+2/+1", "above_valence_band_eV": 0.11, "below_conduction_band_eV": 2.16}, {"charges": "+1/0", "above_valence_band_eV": 0.55, "below_conduction_band_eV": 1.72}, {"charges": "0/-1", "above_valence_band_eV": 1.61, "below_conduction_band_eV": 0.66}, {"charges": "-1/-2", "above_valence_band_eV": 1.61, "below_conduction_band_eV": 0.66}]}, "structure": {"cell": {"a": 7.088, "b": 12.278, "c": 7.086, "beta": 109.43}, "sites": [["Zn", "4a", 0, 0.0824, 0], ["Zn", "4a", 0.0215, 0.2409, 0.5016], ["Zn", "4a", 0.0264, 0.4066, 0.0202], ["Te", "4a", 0.3911, 0.0853, 0.1315], ["Se", "4a", 0.39, 0.2541, 0.6326], ["Se", "4a", 0.3912, 0.4172, 0.1319]], "relaxed_in": "r²SCAN+rVV10", "starting_structure": "a calculated one from the Alexandria database"}, "ground_state": {"method": "r²SCAN+rVV10", "program": "our DFT code", "energy_above_hull_meV_per_atom": 14, "magnetic_order": "none"}, "notes_on_the_results": {"notes": ["Charges from +4 to −2 were calculated, in a supercell of 48 atoms whose images lie 10.8 Å apart. There, at one mean-value k-point, away from Γ, VASP relaxed 31 defect structures with PBEsol, and then, with r²SCAN+rVV10, the best at each charge that the defect held. A relaxation stops, often at its first step in the second functional, once it is predicted to gain under 4 meV more in the first or 8 meV in the second, and that gain is counted. One that runs out of steps may have up to 50 meV left. The size correction (after Kumagai and Oba) uses a static permittivity of 9.8. Of three sites it is on the one that is lowest at a charge of +4, by 0.33 and 0.40 eV in PBEsol. Its other charges were started only there, and on another site its levels may differ.", "VASP then ran HSE06 on five of the defect's structures and on the perfect cell, with the atoms held. Those are the states that were stable in r²SCAN or might become so, and the hybrid hasn't tested any other charge. The valence-band top is the perfect cell's highest level, moved by r²SCAN's step from its k-point to the true top, and the gap of 2.3 eV is HSE06's by our DFT code. These values leave out spin–orbit coupling, which narrows the ground state's gap by 0.16 eV.", "As the Fermi level rises through the gap, the defect's charge goes from +2 to +1, then 0, then −1, then −2. (+2/+1) lies 0.11 eV above the valence-band top and 2.16 eV below the conduction-band bottom. (+1/0) lies 0.55 eV above the valence-band top and 1.72 eV below the conduction-band bottom. (0/−1) lies 1.61 eV above the valence-band top and 0.66 eV below the conduction-band bottom. (−1/−2) lies 1.61 eV above the valence-band top and 0.66 eV below the conduction-band bottom.", "Counting from the valence-band top, the study from r²SCAN+rVV10's energies, in the same gap, has (+2/+1) at 0.09 eV; (+1/0) at 0.60 eV; (0/−1) at 1.47 eV; (−1/−2) at 1.61 eV.", "At a charge of +2, it has 2 Se at 2.63 to 2.67 Å and 2 Te at 2.73 Å, where Zn had 2 Se at 2.44 Å and 2 Te at 2.61 Å. At a charge of +1, with one unpaired electron and 84% of the atoms' spin on one Te and one Se, it has 2 Se at 2.59 Å and 2 Te at 2.68 to 3.17 Å, where Zn had 2 Se at 2.44 Å and 2 Te at 2.61 Å, and lies 0.6 Å off the site. At a charge of 0, it has 1 Se at 2.61 Å and 2 Te at 2.67 Å, where Zn had 2 Se at 2.44 Å and 2 Te at 2.61 Å (of which 1 Se is now 3.38 Å away), and lies 1.0 Å off the site. At a charge of −1, with one unpaired electron and 74% of the atoms' spin on one Se and one Te, it has 2 Se at 2.40 to 2.91 Å, 1 Zn at 2.51 Å and 1 Te at 3.10 Å, where Zn had 2 Se at 2.44 Å and 2 Te at 2.61 Å (of which 1 Te is now 3.55 Å away), and lies 1.3 Å off the site, and one Se atom has moved 1.0 Å away from the defect's site. At a charge of −2, it has 2 Se at 2.39 to 2.89 Å and 1 Zn at 2.40 Å, where Zn had 2 Se at 2.44 Å and 2 Te at 2.61 Å (of which 2 Te are now 3.44 to 3.58 Å away), and lies 1.5 Å off the site, and one Se atom has moved 1.1 Å away from the defect's site.", "That near the valence-band top, and at so high a charge, (+2/+1) may not lie in the gap at all, given the error of the correction for the cell's size.", "The charge −1 is stable by only 0.01 eV, which is within this method's error, so it may not be stable at all."]}, "run_times": {"this_property": ["Our DFT code, r²SCAN single point (12 atoms, 36 k-points): 19 s on 4 vCPUs (Intel Xeon Platinum 8259CL).", "Our DFT code, r²SCAN single point (12 atoms, 135 k-points): 13 s on 16 vCPUs (Intel Xeon).", "Our DFT code, r²SCAN single point with band energies (12 atoms, 36 k-points, bands at 64 k-points): 9 s on 16 vCPUs (AMD EPYC).", "Our DFT code, r²SCAN single point with band energies, 2 runs (12 atoms): 10 s (36 k-points, bands at 5 k-points) and 36 s (4×4×4 k-mesh, bands at 4 k-points) on 4 vCPUs.", "Our DFT code, HSE06 single point (12 atoms, 36 k-points): 76 s on 16 vCPUs (AMD EPYC).", "Our DFT code, r²SCAN DFPT Γ-point phonons, permittivity and Born charges with their ground state (12 atoms, 60 k-points, 6×6×6 k-mesh for the density and further k-points of its own for the field's response): 10 s on one H100 GPU.", "pydefect, finite-size charge corrections, 33 runs: 2 to 3 s each on 4 vCPUs, summing to 86 s.", "Its runs, timed or not, include those on the perfect crystal, and the semilocal search for the defect's structures."]}}